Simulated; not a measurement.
{"formula": "Na2RuO4", "space_group": "P2_1/c", "property": "orbital make-up of the electronic states", "method": {"name": "r²SCAN, with Löwdin's projections of the states", "program": "our DFT code", "known_error": "In our tests on 61 crystals, our DFT code and VASP agreed within 0.05 eV on a centre and 1 point on a share nine times in ten, but another choice of orbitals often changes a share by 10 to 60% of itself, and typically moves a centre by 0.1 eV, or by 0.3 for an early metal's d and 0.7 for a metal's p."}, "notes": ["Our DFT code projects the states on free atoms' orbitals, made orthogonal by Löwdin's method, and our own script averages over energy, so counts and shares are approximate.", "A shell's centre is the mean energy of the middle 80% of its filled states, over all its element's atoms, and its marks are the means around their 10% and 90% points. Its count includes its share of the bonds, so a formally empty shell has one too.", "What a shell has below the lowest energy that is counted, as in the 2s bands of N, O and F, is left out, so its count can be short.", "Energies are from the valence-band top, and states are counted down to −12 eV. A shell may have gaps between its marks, so its centre is a mean and needn't be a level. Weight in a distant band can pull a mark far out, and the centre too.", "The shares of the highest filled and the lowest empty state are means over any states that are degenerate with them. Those within 0.3 eV can differ, since a flatter band nearby can outweigh that state.", "The rest of the states lies in shells that aren't named, such as most elements' outer s, or in no orbital, as between the atoms. Most metals' empty p shells aren't projected on, so their neighbours' counts and shares take in part of that weight.", "The remaining notes are on the crystal's structure and ground state.", "r²SCAN can choose the wrong magnetic order, or give one to a crystal that really has none."], "caution": "The crystal's structure or ground state is in some doubt; see the notes after the results.", "structure": {"cell": {"a": 10.635, "b": 7.013, "c": 10.838, "beta": 119.37}, "sites": [["Na", "4e", 0.1489, 0.0823, 0.0795], ["Na", "4e", 0.1946, 0.5431, 0.0897], ["Na", "4e", 0.3125, 0.0153, 0.9132], ["Na", "4e", 0.3441, 0.5011, 0.899], ["Ru", "4e", 0.0003, 0.2432, 0.7514], ["Ru", "4e", 0.4983, 0.7265, 0.7514], ["O", "4e", 0.0176, 0.1448, 0.6115], ["O", "4e", 0.0211, 0.5082, 0.3423], ["O", "4e", 0.1605, 0.1877, 0.407], ["O", "4e", 0.1732, 0.7371, 0.2642], ["O", "4e", 0.3362, 0.2231, 0.7532], ["O", "4e", 0.3345, 0.6388, 0.6126], ["O", "4e", 0.4513, 0.525, 0.1503], ["O", "4e", 0.493, 0.6832, 0.4]], "relaxed_in": "r²SCAN", "starting_structure": "a measured one from the Crystallography Open Database"}, "values": {"filled_shells": {"Ru 4d": {"electrons_per_atom": 5.4, "centre_eV": -5.1, "lower_mark_eV": -6.4, "upper_mark_eV": -0.6}, "O 2p": {"electrons_per_atom": 4.9, "centre_eV": -3.16, "lower_mark_eV": -6.0, "upper_mark_eV": -1.0}}, "shares_within_0.3_eV_of_the_valence_band_top_percent": {"O 2p": 58, "Ru 4d": 38, "the rest": 4}, "shares_within_0.3_eV_of_the_conduction_band_bottom_percent": {"Ru 4d": 54, "O 2p": 42, "the rest": 5}, "shares_of_the_highest_filled_state_percent": {"O 2p": 62, "Ru 4d": 35, "the rest": 3}, "shares_of_the_lowest_empty_state_percent": {"Ru 4d": 53, "O 2p": 42, "the rest": 5}}, "ground_state": {"method": "r²SCAN", "program": "our DFT code", "energy_above_hull_meV_per_atom": 0, "magnetic_order": "antiferromagnetic"}, "notes_on_the_results": {"notes": ["The remaining notes are on the crystal's structure and ground state.", "Learned potentials relaxed some other structures of this formula and put them higher, and DFT didn't calculate them, so one may still be lower.", "Without a U, the gap in r²SCAN of a compound with moments on an open d shell can be several times too narrow.", "The ground state leaves out spin–orbit coupling, which is strong on Ru, and can change or remove the moments, and with them the order and any gap."]}, "run_times": {"this_property": ["Our DFT code, r²SCAN single point with density of states (56 atoms, 36 k-points, 288-point k-mesh for the density of states, spin-polarised): 14 min on 16 vCPUs (AMD EPYC)."]}}